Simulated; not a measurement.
{"formula": "Pd5InBi", "space_group": "P4/mmm", "property": "band gap", "method": {"name": "HSE06, without phonons or spin–orbit coupling, but for the values that name the coupling", "program": "dft", "known_error": "In our tests HSE06 closed several narrow gaps, of up to 0.3 eV, and an optical one of 0.75 eV. A zero can also be false where the real crystal has a lower symmetry."}, "structure": {"cell": {"a": 4.044, "c": 7.67}, "sites": [["Pd", "1a", 0, 0, 0], ["Pd", "4i", 0, 0.5, 0.2549], ["In", "1c", 0.5, 0.5, 0], ["Bi", "1b", 0, 0, 0.5]], "relaxed_in": "r²SCAN", "starting_structure": "a calculated one from the Alexandria database"}, "values": {"band_gap_eV": 0.0, "band_gap_with_spin_orbit_eV": 0.0}, "ground_state": {"method": "r²SCAN", "program": "dft", "energy_above_hull_meV_per_atom": 14, "band_gap_eV": 0.0, "band_gap_with_spin_orbit_eV": 0.0, "magnetic_order": "none"}, "notes_on_the_results": {"notes": ["When HSE06 is made self-consistent with spin–orbit coupling, there is still no gap."]}, "run_times": {"this_property": ["HSE06 single point with band energies (7 atoms, 128 k-points, bands at 6 k-points): 16 s on 16 vCPUs (AMD EPYC).", "r²SCAN+SOC single point with band energies (7 atoms, 192 k-points, with a search for the band edges over many further k-points): 25 s on 16 vCPUs (AMD EPYC).", "HSE06+SOC single point with band energies (7 atoms, 128 k-points, bands at 4 k-points): 2.3 min on 16 vCPUs (AMD EPYC).", "Together these used 47 vCPU-minutes."]}}